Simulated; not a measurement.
{"formula": "Sr3Co2O7", "space_group": "I4/mmm", "property": "Bader charges", "method": {"name": "r²SCAN+U (U = 2.3 eV on Co), with Bader's analysis of the density", "program": "our DFT code", "known_error": "In our tests on over 100 crystals, our DFT code's and VASP's mean charges of an element differed by 0.01 e in the median, and by about 0.3 e at most, in perchlorates, where our DFT code's match a calculation with all the electrons."}, "notes": ["Sites are numbered by element in the order of the structure's list, and are given only where an element's atoms differ by 0.05 e or more.", "A Bader charge is not an oxidation state: in a salt it's usually smaller, and in an alloy it also counts how the atoms share the space.", "Our own script averages the atoms' charges, and gives any maximum of the density on a bond between two like atoms of a non-metal or metalloid to those atoms.", "Electrons between the atoms, as in an electride, count as an atom's unless the density has a maximum there.", "The remaining notes are on the crystal's structure and ground state.", "r²SCAN+U can choose the wrong magnetic order, or give one to a crystal that really has none."], "caution": "The crystal's structure or ground state is in some doubt; see the notes after the results.", "values": {"mean_charges_e": {"Sr": 1.61, "Co": 1.75, "O": -1.19}, "charges_of_unlike_sites_e": {"O1": -1.11, "O2": -1.25, "O3": -1.18}, "mean_basin_volumes_Å3": {"Sr": 15.7, "Co": 6.8, "O": 12.5}}, "structure": {"cell": {"a": 3.883, "c": 19.667}, "sites": [["Sr", "2a", 0, 0, 0], ["Sr", "4e", 0, 0, 0.18], ["Co", "4e", 0, 0, 0.4031], ["O", "2b", 0, 0, 0.5], ["O", "4e", 0, 0, 0.3081], ["O", "8g", 0, 0.5, 0.0947]], "relaxed_in": "r²SCAN+U (U = 2.3 eV on Co)", "starting_structure": "a calculated one from the Alexandria database"}, "ground_state": {"method": "r²SCAN+U", "program": "our DFT code", "energy_above_hull_meV_per_atom": 45, "magnetic_order": "ferromagnetic", "kind_of_order_is_decided_in_this_method": false}, "notes_on_the_results": {"notes": ["The remaining notes are on the crystal's structure and ground state.", "Another structure of this formula, one built by analogy in space group Ccce, lies 14 meV per atom below the crystal.", "The magnetic order is undecided, since the lowest states are too close to rank with confidence.", "The Co ions lie on a symmetry axis and, by a rough count from the net moment, may have their d level partly filled, and no run started from a Jahn–Teller distortion that alternates from ion to ion. So r²SCAN+U could have missed a gap that needs such a distortion, or an order of the orbitals or charges.", "The crystal comes out as a metal with its U, which suits insulators: a U favours moments, and an order of charges or orbitals that would open a gap can be missed."]}, "run_times": {"this_property": ["Our DFT code, r²SCAN+U single point with Bader charges (12 atoms, 784 k-points, spin-polarised): 24 s on 16 vCPUs (AMD EPYC)."]}}